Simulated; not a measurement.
{"step": "PF3* → PF2* + F*", "face": "CsCl-type RuSi(110)", "about": "Part of a network of reactions for the thermal atomic layer deposition of RuSi on itself. The slab was cut from the crystal at rev-vdW-DF2's lattice (a = 2.931 Å), and is 6.3 Å thick, with its lowest 50% of atoms held and Ru and Si outermost. In rev-vdW-DF2 it had the lowest surface energy of 8 endings of 5 low-index faces that aren't polar, each in its smallest cell, at chemical potentials midway between those of the film's equilibria with its two neighbouring solids. In rev-vdW-DF2's tests of this slab with Cl, CO and an adatom, a finer k-mesh than the energies' moved an energy of adsorption by up to 0.03 eV (1.5%), a wider cell (where the site was the same) by 0.02 eV (1.1%), and more held layers by 0.04 eV (2.2%), where the percentages are of those energies' mean size. The film is taken to be this form of the crystal, though it may grow in another, or be amorphous.", "method": "Plane-wave PAW DFT in our DFT code. rev-vdW-DF2 made the structures and vibrations, from starts that learned potentials proposed, and r²SCAN+rVV10, optB88-vdW and RPBE are single points on those structures. optB88-vdW is close kin to rev-vdW-DF2, so their agreement shows little, and RPBE has no dispersion, so it binds large fragments too weakly. A star marks what is adsorbed. Each fragment is alone in its cell on a clean face, where a film that grows is crowded and rough. Energies are electronic, with no zero-point energy unless they say so. The slab is Ru32Si32, with its lowest 32 atoms held, in a cell of 0.97 nm² by 22.5 Å, with a dipole correction. Its k-mesh is 2×2 shifted for structures and 3×3 for energies, which are extrapolated from a Gaussian smearing of 0.2 eV. Each energy had a search for lower electronic states. rev-vdW-DF2's also tested for a magnet, and the other methods have spin only where it found one. Wavenumbers are with the slab held still, so by the reduced mass the stretch of a bond to one of its atoms is too low, by up to about half where that atom is much the lighter. Reactants and products are each at their lowest found, and apart, from runs that aren't among those timed here. Free molecules and solids were relaxed in rev-vdW-DF2 too, in cells and meshes of their own, and each method has one cutoff for them and the slab. Atoms count as bonded within 1.22 times the sum of their covalent radii plus 0.1 Å, and hollows of different stacking aren't told apart.", "search": "The learned potential PET-MAD began 18 scans and 40 guesses with the bonds half made, and refined the lowest, which it also tried at 24 other places. Another learned potential climbed from 32 copies of the lowest tops. DFT tried 2 of the lowest paths, and a lower one may exist. Moves between sites and conformers are taken to be faster than the step. One calculator jumped between all these structures, which is the likely cause of any warning on its trajectory's energy.", "known_errors": ["Against 15 barriers of small molecules on Ru, Rh, Ir and NiAl, derived from measurements (three are those of functionals that match molecular beams, one of them RPBE), the mean absolute error was 0.41 eV (46% of the mean size) in rev-vdW-DF2, 0.50 (55%) in r²SCAN+rVV10, 0.35 (39%) in optB88-vdW and 0.16 (18%) in RPBE. On average rev-vdW-DF2 put the 7 from the gas 0.56 eV (77%) too low, the 5 splittings on the surface 0.29 eV (31%) too low and the 3 recombinations 0.28 eV (22%) too high. In rev-vdW-DF2, 29 differences between them of over 0.2 eV (0.87 on average) were 58% off, and 86% had the right sign. So rev-vdW-DF2 missed our pass mark (0.2 eV and 25%, with differences under 50% off and 85% right in sign). RPBE met it. Trends between faces are barely tested. No measured case had a halogen, a precursor or a large ligand, or was on Mo or a silicide.", "A random 162 steps were searched again on PET-MAD alone, about three times as hard and from another seed. In rev-vdW-DF2 its top was over 0.1 eV lower (about 14% of a typical barrier) in 24, and that much higher in 11. Only 10 of the lower ones were converged saddles that lead to the products, and those were at most 0.5 eV lower.", "As a test of the program alone, VASP made r²SCAN+rVV10 single points on the same structures for 1099 steps of smaller fragments without spin. Its barriers differed from our DFT code's by a mean 0.004 eV (0.6% of their mean size), and by at most 0.03."], "outcome": "The top is a saddle that was converged on DFT's forces, with a negative curvature along its mode. DFT relaxations from its two sides gave the structures before and after it. Those could stop at 0.05 eV/Å, so either may be a shelf and no true minimum.", "top_above_the_reactants_eV": {"rev-vdW-DF2": 1.15, "r²SCAN+rVV10": 1.37, "optB88-vdW": 1.08, "RPBE": 1.24, "range": "0.29 eV, 24% of their mean size (0.29 eV without RPBE)"}, "top_above_the_free_molecule_eV": {"rev-vdW-DF2": -0.4, "r²SCAN+rVV10": -0.52, "optB88-vdW": -0.45, "RPBE": 0.27, "range": "0.79 eV, 193% of their mean size (0.12 eV without RPBE)", "signs": "differ, but only by RPBE's"}, "reaction_energy_eV": {"rev-vdW-DF2": 0.01, "r²SCAN+rVV10": 0.16, "optB88-vdW": -0.08, "RPBE": 0.04, "range": "0.24 eV, of values near zero (0.24 eV without RPBE)", "signs": "differ"}, "rates": {"about": "By transition-state theory, at kT/h over the highest in free energy of the top and the two sides, with no tunnelling, diffusion or count of equivalent paths. Where two fragments meet, a constant is per site, and is to be multiplied by both coverages. The adsorbate's atoms vibrate harmonically on a rigid slab, with imaginary modes and those under 50 cm⁻¹ raised to that, which understates the entropy of what is loosely bound.", "°C": [200, 300, 400], "forward": {"rev-vdW-DF2_zero_point_change_to_the_top_eV": -0.05, "rev-vdW-DF2_prefactor_over_the_top_at_300_°C_per_s": "3.8e+12", "log10_rate_constant_per_s": {"rev-vdW-DF2": [0.7, 2.8, 4.3], "r²SCAN+rVV10": [-1.5, 1.0, 2.7], "optB88-vdW": [1.5, 3.5, 4.9], "RPBE": [-0.2, 2.1, 3.7], "range": [3.0, 2.5, 2.2], "range_without_RPBE": [3.0, 2.5, 2.2]}}, "backward": {"rev-vdW-DF2_zero_point_change_to_the_top_eV": -0.01, "rev-vdW-DF2_prefactor_over_the_top_at_300_°C_per_s": "5.2e+12", "log10_rate_constant_per_s": {"rev-vdW-DF2": [0.6, 2.7, 4.2], "r²SCAN+rVV10": [0.0, 2.2, 3.8], "optB88-vdW": [0.4, 2.6, 4.1], "RPBE": [0.0, 2.2, 3.8], "range": [0.6, 0.5, 0.4], "range_without_RPBE": [0.6, 0.5, 0.4]}}, "from_the_gas": {"about": "Of an ideal gas that is trapped at every collision, and then either leaves or takes this step, on 15 sites a nm².", "collisions_per_site_and_s_at_10_Pa": [8600.0, 7800.0, 7200.0], "log10_chance_per_collision": {"rev-vdW-DF2": [-0.5, -0.9, -1.2], "r²SCAN+rVV10": [0.0, -0.2, -0.5], "optB88-vdW": [-0.2, -0.6, -0.9], "RPBE": [-7.4, -6.7, -6.2], "range": [7.4, 6.5, 5.7], "range_without_RPBE": [0.5, 0.7, 0.7]}}}, "in_rev-vdW-DF2": {"apart": {"PF3*": "P to 1 Ru", "F*": "F to 1 Si", "PF2*": "P to 2 Ru"}, "along_the_path": {"before": {"eV_against_the_top_on_the_structures_mesh": -1.21, "parting_P2–F3_Å": 1.58, "bonded": "P to 1 Ru"}, "top": {"eV_against_the_top_on_the_structures_mesh": 0.0, "parting_P2–F3_Å": 2.21, "bonded": "P to 1 Ru; F to 1 Si"}, "after": {"eV_against_the_top_on_the_structures_mesh": -0.56, "parting_P2–F3_Å": 3.9, "bonded": "P to 2 Ru and 1 Si; F to 1 Si"}}, "at_the_top": {"bonds_to_the_slab_Å": {"P2–Ru(s)": [2.1], "F3–Si(s)": [1.76]}, "own_bonds_Å": {"F1–P2": 1.57, "P2–F3": 2.21, "P2–F4": 1.57}, "bader_charge_e": -0.54, "bader_charges_e": {"F1": -0.78, "P2": 1.85, "F3": -0.83, "F4": -0.78}, "work_function_eV": {"clean": 5.14, "with_it": 5.08}, "d_band_centre_of_the_bonded_atoms_when_clean_eV": -1.33, "largest_move_of_a_slab_atom_Å": 0.49, "wavenumbers_cm-1": "133i 47 89 92 171 211 235 251 413 470 828 858", "structure_Å": "F1 0.00 0.00 3.24; P2 0.01 -1.15 2.16; F3 -2.20 -1.13 2.20; F4 -0.09 -2.34 3.18; Ru(s) 0.35 -1.14 0.09; Si(s) -2.40 -1.17 0.45"}}, "notes": ["No barrier was sought between the gas and its adsorbed state."], "run_times": ["a search for a fragment's poses with the learned potential PET-MAD (68 atoms): 414 s on 16 vCPUs (Intel Xeon).", "a search for a step's saddles with the learned potential PET-MAD (68 atoms): 552 s on 16 vCPUs (AMD EPYC).", "rev-vdW-DF2 search for a saddle and its ends in our DFT code, with the learned potential PET-MAD choosing the steps, 2 runs (68 atoms): 303 to 406 s each on 16 vCPUs (AMD EPYC, Intel Xeon).", "rev-vdW-DF2 relaxation of a slab in our DFT code (64 atoms): 22 s on 16 vCPUs (AMD EPYC).", "rev-vdW-DF2 single point on a slab in our DFT code, with a search for lower electronic states, 3 runs (64 to 68 atoms): 13 to 508 s each on 16 vCPUs (AMD EPYC, Intel Xeon).", "r²SCAN+rVV10 single point on a slab in our DFT code, with a search for lower electronic states, 2 runs (64 to 68 atoms): 57 to 120 s each on 16 vCPUs (AMD EPYC, Intel Xeon).", "optB88-vdW single point on a slab in our DFT code, with a search for lower electronic states, 2 runs (64 to 68 atoms): 25 to 70 s each on 16 vCPUs (AMD EPYC, Intel Xeon).", "RPBE single point on a slab in our DFT code, with a search for lower electronic states, 2 runs (64 to 68 atoms): 15 to 21 s each on 16 vCPUs (AMD EPYC).", "searches for saddles and their ends with a learned potential, and not DFT (68 atoms): 24 s on one shared H100.", "rev-vdW-DF2 force constants of an adsorbate by finite differences in our DFT code (68 atoms): 524 s on 16 vCPUs (Intel Xeon)."]}